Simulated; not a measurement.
{"material": "amorphous SiO₂/largely crystalline HfO₂ with an oxide layer of 50% Lu and 50% Pm", "family": "dipole layers between amorphous silica and largely crystalline hafnia", "design": {"dopant": "Lu", "codopant": "Pm", "share": 50}, "added_cations_1e14_per_cm2": {"Lu": 3.63, "Pm": 3.63}, "method": "Learned potentials made this structure. NEP89 quenched the two films, and PET-MAD relaxed them, and then, with every mass set to 25 u, melted the middle of the stack at 5000 K, held it at 3200 K for 4.5 ps, cooled it to 1400 K in 9 ps and then to 100 K, and relaxed it. r²SCAN in our DFT code at 500 eV (PAW, Γ point, dipole correction) then relaxed it for up to 12 steps, towards 0.12 eV/Å. Atoms tagged 0 stayed where the potentials put them, and those tagged 2 moved as one body. The undoped stacks' and crystalline oxides' values were calculated beforehand in our DFT code, with the same PAW files. A threshold shift is the vacuum step of a blank, which is the same stack with a layer of HfO₂, less this stack's. The learned potential is poor for open 4f shells, so it melted La in place of Pm, and only the DFT relaxation tells the two apart. There Pm is trivalent, with its 4f electrons held in the core, so their levels are left out of the gap.", "check_against_measurements": "This method missed its check: for six elements, differences between mean shifts were 0.32 V off, where 0.25 was allowed and predicting no change gives 0.44. That supports a large change's direction, and not its size. The other quantities are unchecked. No measured shift was compared for Lu. No measured shift was compared for Pm.", "limits": "There is no silicon channel, gate metal or fixed charge, and the layer was put at the interface by hand. The potentials have no explicit long-range electrostatics. PET-MAD's energies favour large dipoles more than r²SCAN's do, so it probably exaggerates differences between layers. The slab's free faces can set its gap. The melt's height is fixed by an assumed volume for each oxide, which the added thickness mostly repeats.", "note": "This is one small glass. Its step scatters from glass to glass by 0.6 to 1.2 V, depending on the layer, so only the mean of many is a prediction. A state's shares are as our DFT code divides it among the atoms, and another division would give other shares.", "caution": "Some of these results are doubtful; see the notes after them.", "zero_of_the_shifts": "The blank only adds HfO₂ to HfO₂, which should shift nothing, yet its vacuum step lies 0.26 ± 0.05 V from that of the stack with no layer, for an unknown cause. So the zero of these shifts is unsure by about that much, and those from the blank were mostly more negative than the measured ones.", "threshold_shift_of_all_cells_V": {"mean": -0.48, "standard_error": 0.073, "cells": 127, "mean_from_the_stack_with_no_layer": -0.215}, "r2SCAN": {"vacuum_step_hafnia_less_silica_eV": -1.388, "slab_gap_eV": 4.041, "highest_filled_state_shares": {"O": 0.87, "Si": 0.01, "Hf": 0.01, "Lu": 0.1, "Pm": 0.0}, "lowest_empty_state_shares": {"O": 0.47, "Si": 0.05, "Hf": 0.12, "Lu": 0.03, "Pm": 0.34}, "threshold_shift_V": -0.474, "largest_force_left_eV_per_angstrom": 0.943, "dopants": {"Lu": {"effective_coordination_number": 4.95, "oxygen_bond_angstrom": 2.199, "share_of_its_oxygens_on_Si": 0.38, "share_of_its_oxygens_on_Hf": 0.67}, "Pm": {"effective_coordination_number": 5.1, "oxygen_bond_angstrom": 2.356, "share_of_its_oxygens_on_Si": 0.74, "share_of_its_oxygens_on_Hf": 0.47}}, "Si_O_Si_bridges": 39, "oxygens_on_one_Si": 18, "O_O_bonds": 0}, "structure_from_the_learned_potentials": {"cell_angstrom": [10.5, 10.5, 29.0], "elements": "O O O O Si O Si O O O O O Si O O Si Si Si O Si Si O O O Si O Si O O Si O O O Si O O O O O Si Si O O Si O O O O O Si Si O O O O O O Si Si O Si O O O Si Si O O Si O O Si O Hf Hf O O O O O O O O O O O O Hf O O Hf Hf O O O Hf Hf O O Hf O Hf Hf O Hf Hf Hf Hf O O Hf O Hf O O O O O O O O O O Hf O O O O Hf Hf Hf Hf O O O O Hf O Hf O O Hf O O Lu O Pm O O Pm Lu O O O O Pm O Lu O O O O Pm Lu", "tags": "01001111001000010100011011110001001000001110110010001011111100011010110121211222221112211222122211121112112111222212111121112122211212222221211111111111111111111111", "positions_angstrom": [[7.958, 3.794, 7.562], [6.442, 8.783, 9.829], [5.118, 6.359, 5.262], [9.864, 5.05, 6.011], [3.099, 9.262, 9.605], [0.78, 3.248, 9.804], [3.647, 4.004, 10.768], [8.213, 6.028, 13.729], [9.252, 0.925, 7.713], [0.346, 1.408, 5.58], [4.675, 2.91, 11.456], [6.62, 9.999, 7.576], [1.799, 3.466, 8.524], [5.679, 4.941, 7.35], [5.818, 0.955, 5.402], [4.535, 6.442, 14.162], [1.825, 1.175, 6.258], [7.065, 7.985, 11.021], [1.164, 7.209, 6.468], [4.845, 2.131, 5.953], [5.746, 4.946, 5.718], [6.429, 3.387, 9.611], [6.384, 1.157, 11.409], [1.703, 10.051, 6.263], [0.832, 3.532, 11.422], [1.707, 2.589, 19.259], [0.325, 9.474, 14.798], [7.275, 3.631, 12.014], [5.318, 7.782, 7.591], [0.31, 5.913, 7.042], [3.46, 8.271, 5.916], [2.391, 3.963, 11.754], [8.858, 8.914, 8.742], [5.643, 9.071, 8.524], [2.678, 10.134, 10.88], [2.117, 8.838, 8.342], [7.311, 4.863, 5.253], [4.976, 3.59, 5.201], [1.847, 2.175, 7.546], [2.095, 8.552, 6.743], [9.528, 7.559, 9.366], [4.57, 0.504, 16.077], [8.584, 0.482, 10.288], [9.296, 1.217, 6.083], [10.457, 4.759, 11.963], [3.26, 3.646, 9.229], [4.357, 10.012, 8.842], [9.771, 6.56, 8.068], [0.125, 7.717, 10.54], [6.4, 3.652, 8.034], [5.002, 7.804, 5.991], [8.697, 2.614, 5.507], [0.421, 10.498, 9.478], [8.28, 0.032, 5.534], [6.284, 2.176, 14.067], [9.785, 0.24, 15.296], [4.302, 5.449, 10.734], [9.436, 10.454, 8.97], [7.764, 0.299, 11.65], [3.733, 7.88, 10.262], [6.719, 10.214, 5.938], [3.318, 1.574, 5.68], [5.481, 2.404, 7.463], [8.577, 0.823, 12.914], [3.424, 1.577, 16.445], [8.514, 4.124, 6.065], [0.643, 2.179, 12.295], [6.064, 8.851, 5.314], [6.287, 2.801, 11.096], [8.298, 7.025, 10.512], [1.253, 4.799, 7.775], [4.338, 6.914, 11.394], [6.161, 2.373, 21.975], [6.397, 0.083, 17.242], [7.625, 2.371, 23.368], [0.822, 3.833, 16.329], [4.46, 4.07, 20.116], [0.908, 5.874, 21.978], [0.908, 9.378, 21.975], [0.91, 2.377, 21.985], [8.883, 9.387, 21.777], [3.672, 7.627, 23.734], [4.793, 0.674, 20.147], [3.498, 6.001, 15.301], [0.653, 8.463, 16.008], [6.478, 4.119, 23.797], [3.635, 9.388, 21.778], [0.74, 0.845, 18.435], [10.067, 4.19, 20.141], [3.67, 4.125, 23.745], [5.048, 7.622, 22.268], [7.63, 5.87, 23.367], [5.246, 5.108, 13.517], [1.233, 7.626, 23.787], [8.886, 2.374, 21.786], [5.042, 0.624, 22.267], [0.755, 4.102, 18.234], [7.609, 8.942, 17.66], [10.265, 9.584, 18.254], [10.292, 0.626, 22.27], [2.499, 5.087, 18.256], [7.027, 4.347, 13.879], [3.781, 9.334, 19.664], [6.483, 7.621, 23.793], [3.661, 5.958, 19.611], [3.621, 2.274, 19.678], [7.63, 9.375, 23.364], [8.583, 2.283, 19.71], [7.584, 7.61, 19.953], [9.811, 2.394, 18.095], [2.38, 5.874, 23.364], [6.157, 9.373, 21.978], [2.379, 2.375, 23.372], [8.918, 4.125, 23.741], [7.693, 3.974, 19.155], [1.226, 0.624, 23.796], [10.024, 0.68, 20.182], [6.271, 4.439, 15.869], [10.08, 7.615, 20.028], [1.898, 1.094, 16.745], [8.917, 0.623, 23.742], [7.701, 6.2, 17.705], [6.952, 10.093, 15.359], [6.303, 7.488, 18.454], [6.475, 0.624, 23.793], [2.55, 7.739, 19.18], [3.668, 0.626, 23.741], [1.229, 4.128, 23.799], [10.295, 7.626, 22.265], [8.766, 9.36, 19.592], [8.826, 5.882, 19.57], [10.294, 4.123, 22.273], [4.932, 7.572, 20.172], [8.885, 5.876, 21.781], [8.922, 7.628, 23.734], [3.637, 5.871, 21.781], [2.379, 9.378, 23.362], [3.635, 2.378, 21.786], [5.042, 4.12, 22.272], [1.476, 10.372, 14.041], [6.159, 5.869, 21.982], [8.004, 1.282, 14.844], [2.418, 0.189, 19.265], [8.684, 3.222, 14.944], [7.921, 3.942, 16.964], [7.544, 9.19, 12.02], [7.822, 7.858, 15.204], [5.933, 7.126, 11.701], [4.041, 2.516, 17.65], [0.731, 2.324, 14.733], [0.782, 7.71, 17.983], [3.69, 7.085, 12.867], [7.561, 0.572, 19.225], [10.057, 8.511, 13.633], [7.314, 1.811, 16.808], [4.504, 1.19, 13.558], [5.087, 9.21, 18.142], [9.774, 6.643, 12.32], [4.959, 6.003, 18.093], [5.715, 7.401, 14.785], [3.29, 2.5, 15.078], [10.208, 5.839, 18.068], [0.592, 10.298, 11.696], [4.233, 4.624, 16.598]]}, "structure_after_r2SCAN": {"cell_angstrom": [10.5, 10.5, 29.0], "elements": "O O O O Si O Si O O O O O Si O O Si Si Si O Si Si O O O Si O Si O O Si O O O Si O O O O O Si Si O O Si O O O O O Si Si O O O O O O Si Si O Si O O O Si Si O O Si O O Si O Hf Hf O O O O O O O O O O O O Hf O O Hf Hf O O O Hf Hf O O Hf O Hf Hf O Hf Hf Hf Hf O O Hf O Hf O O O O O O O O O O Hf O O O O Hf Hf Hf Hf O O O O Hf O Hf O O Hf O O Lu O Pm O O Pm Lu O O O O Pm O Lu O O O O Pm Lu", "tags": "01001111001000010100011011110001001000001110110010001011111100011010110121211222221112211222122211121112112111222212111121112122211212222221211111111111111111111111", "positions_angstrom": [[7.958, 3.794, 7.562], [6.425, 8.784, 9.82], [5.118, 6.359, 5.262], [9.864, 5.05, 6.011], [3.122, 9.24, 9.604], [0.737, 3.187, 9.744], [3.579, 3.946, 10.785], [7.795, 5.606, 13.656], [9.252, 0.925, 7.713], [0.346, 1.408, 5.58], [4.592, 2.742, 11.331], [6.62, 9.999, 7.576], [1.799, 3.466, 8.524], [5.679, 4.941, 7.35], [5.818, 0.955, 5.402], [4.158, 6.248, 14.176], [1.825, 1.175, 6.258], [7.039, 7.947, 10.975], [1.164, 7.209, 6.468], [4.845, 2.131, 5.953], [5.746, 4.946, 5.718], [6.407, 3.426, 9.604], [6.447, 0.989, 11.042], [1.703, 10.051, 6.263], [0.784, 3.255, 11.38], [0.964, 1.796, 18.609], [-0.149, 8.944, 14.669], [7.127, 3.378, 12.01], [5.318, 7.782, 7.591], [0.31, 5.913, 7.042], [3.46, 8.271, 5.916], [2.31, 3.753, 11.739], [8.858, 8.914, 8.742], [5.643, 9.071, 8.524], [2.718, 10.082, 10.948], [2.117, 8.838, 8.342], [7.311, 4.863, 5.253], [4.976, 3.59, 5.201], [1.847, 2.175, 7.546], [2.095, 8.552, 6.743], [9.463, 7.523, 9.367], [3.978, -0.228, 15.427], [8.883, 0.395, 10.387], [9.296, 1.217, 6.083], [10.295, 4.358, 12.012], [3.245, 3.656, 9.222], [4.357, 10.012, 8.842], [9.771, 6.56, 8.068], [-0.023, 7.666, 10.627], [6.4, 3.652, 8.034], [5.002, 7.804, 5.991], [8.697, 2.614, 5.507], [0.547, 10.423, 9.293], [8.28, 0.032, 5.534], [5.852, 1.519, 13.672], [9.356, -0.309, 15.307], [4.13, 5.437, 10.806], [9.525, 10.425, 8.918], [7.818, 0.259, 11.594], [3.751, 7.866, 10.27], [6.719, 10.214, 5.938], [3.318, 1.574, 5.68], [5.481, 2.404, 7.463], [8.518, 0.798, 12.94], [2.833, 0.822, 15.874], [8.514, 4.124, 6.065], [0.657, 1.78, 12.071], [6.064, 8.851, 5.314], [6.201, 2.617, 10.976], [8.182, 6.914, 10.386], [1.253, 4.799, 7.775], [4.304, 6.899, 11.454], [5.407, 1.544, 21.419], [5.643, -0.713, 16.782], [6.872, 1.542, 22.811], [0.761, 3.171, 15.816], [3.68, 3.237, 19.569], [0.154, 5.045, 21.422], [0.154, 8.549, 21.418], [0.157, 1.548, 21.428], [8.13, 8.558, 21.221], [2.918, 6.798, 23.177], [4.042, -0.141, 19.596], [2.842, 5.681, 14.895], [0.424, 7.963, 15.809], [5.724, 3.29, 23.241], [2.881, 8.559, 21.222], [-0.024, -0.038, 17.752], [9.359, 3.36, 19.566], [2.916, 3.296, 23.188], [4.294, 6.793, 21.712], [6.876, 5.041, 22.81], [4.96, 5.154, 13.249], [0.479, 6.797, 23.23], [8.132, 1.545, 21.229], [4.288, -0.205, 21.711], [-0.064, 3.288, 17.644], [6.868, 8.172, 17.206], [9.478, 8.673, 17.796], [9.538, -0.202, 21.713], [1.537, 4.524, 17.864], [6.498, 4.002, 13.772], [3.026, 8.552, 19.129], [5.729, 6.792, 23.237], [2.934, 5.143, 19.111], [2.838, 1.447, 19.111], [6.877, 8.546, 22.807], [7.913, 1.455, 19.133], [6.786, 6.762, 19.31], [9.135, 1.574, 17.469], [1.626, 5.045, 22.807], [5.404, 8.544, 21.422], [1.625, 1.546, 22.816], [8.164, 3.296, 23.184], [6.894, 3.209, 18.925], [0.472, -0.205, 23.24], [9.339, -0.083, 19.597], [4.998, 3.666, 15.32], [9.329, 6.749, 19.542], [1.311, 0.363, 16.187], [8.163, -0.206, 23.186], [6.921, 5.387, 17.157], [6.559, 9.527, 14.993], [5.432, 6.644, 17.757], [5.721, -0.205, 23.236], [1.809, 6.957, 18.861], [2.914, -0.202, 23.184], [0.476, 3.299, 23.242], [9.541, 6.798, 21.709], [7.956, 8.5, 19.077], [8.041, 5.075, 19.039], [9.54, 3.294, 21.716], [4.219, 6.758, 19.584], [8.131, 5.047, 21.225], [8.168, 6.799, 23.178], [2.884, 5.042, 21.225], [1.625, 8.549, 22.806], [2.881, 1.55, 21.23], [4.288, 3.291, 21.716], [0.886, 9.816, 13.733], [5.405, 5.04, 21.425], [7.395, 0.872, 14.755], [1.65, -0.62, 18.676], [7.776, 2.903, 15.093], [6.356, 3.301, 16.786], [7.6, 9.148, 11.918], [7.473, 7.381, 15.1], [5.912, 7.12, 11.702], [3.401, 1.714, 17.125], [0.184, 1.575, 14.358], [0.137, 6.816, 17.638], [3.662, 7.264, 12.9], [6.833, -0.266, 18.79], [9.457, 7.929, 13.681], [6.439, 1.116, 16.623], [3.961, 0.701, 13.008], [4.289, 8.433, 17.568], [9.406, 6.191, 12.318], [4.144, 5.086, 17.536], [5.242, 6.915, 15.246], [2.662, 1.78, 14.517], [9.406, 5.036, 17.5], [0.494, 9.928, 11.46], [2.862, 3.91, 15.963]]}, "notes_on_the_results": {"known_limit": "Where our DFT code holds a lanthanide's 4f shell in the core, it uses pslibrary's PAW files with an added f projector. That projector was set by agreement with VASP, so a repeat in VASP isn't wholly independent. "}, "run_times": ["melt and quench of 2 cells with the learned potential PET-MAD, 64 runs (164 atoms): 2,799 to 5,466 s each on 4 vCPUs (AMD EPYC, Intel Xeon).", "r²SCAN relaxation in our DFT code, 128 runs (164 atoms): 192 to 1,588 s each on 16 vCPUs (AMD EPYC, Intel Xeon).", "HSE06 single point in our DFT code, 4 runs (164 atoms): 889 to 1,066 s each on 16 vCPUs (Intel Xeon)."]}